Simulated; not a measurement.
{"formula": "BaAl2Te4", "space_group": "Cccm", "property": "Seebeck coefficient against doping and temperature", "of": {"carriers": "holes"}, "method": {"name": "Boltzmann equation at a constant relaxation time, on HSE06's bands with spin–orbit coupling, as our own script fitted them to its levels and r²SCAN's", "program": "The DFT code and BoltzTraP2 26.3.1", "known_error": "In our only tests with gaps over 1 eV in r²SCAN, on three oxides and TiCoSb, whose gaps reach 2.2 eV, it fell short of all 14 measured coefficients, typically by a third. Our checks add no k-points between the lines that a note describes, so a value can occasionally be off by several times what they show, above all where many bands cross near an edge, as in a supercell."}, "notes": ["Each mass is that of one parabolic band with as many holes and the same conductivity or Seebeck coefficient.", "The values without an axis are for grains of all orientations side by side.", "While one sign of carrier conducts, the coefficient depends on how the relaxation time changes with energy, and not on its length. The second set of values has scattering in proportion to the density of states, which in doped crystals missed measurements by more, nearly always falling short, and sometimes had the wrong sign.", "The highest power factor is sought among the dopings of 10¹⁷ to 10²¹ per cm³ that give the coefficient the carriers' own sign, and leave the Fermi level within 0.5 eV of the gap.", "Doping only moves the Fermi level in the static crystal's bands, which is crude at 10²¹ per cm³. Phonon drag and polarons are left out, and whether the crystal can be so doped or so heated isn't calculated.", "The remaining notes are on the crystal's structure and ground state.", "The gap in r²SCAN+rVV10 is typically 20 to 30% too narrow, by our tests.", "With spin–orbit coupling a gap in r²SCAN+rVV10 is usually too narrow, so it needn't be nearer the real one than the gap without."], "structure": {"cell": {"a": 6.72, "b": 12.098, "c": 12.134}, "sites": [["Ba", "4a", 0, 0, 0.25], ["Al", "8l", 0.0006, 0.255, 0], ["Te", "8k", 0.25, 0.25, 0.1672], ["Te", "8l", 0.2432, 0.9173, 0]], "relaxed_in": "r²SCAN+rVV10", "starting_structure": "a calculated one from the Alexandria database"}, "values": {"net_doping_per_cm3": [1e+18, 1e+19, 1e+20, 1e+21], "seebeck_coefficient_microvolt_per_K": {"300 K": [497, 306, 148, 46], "600 K": [616, 419, 232, 82], "900 K": [674, 476, 282, 108]}, "seebeck_coefficient_with_scattering_by_density_of_states_microvolt_per_K": {"300 K": [387, 202, 85, 22], "600 K": [526, 331, 160, 45], "900 K": [598, 400, 214, 64]}, "seebeck_coefficient_by_axis_microvolt_per_K": {"a": {"300 K": [470, 282, 139, 46], "600 K": [607, 410, 228, 84], "900 K": [671, 473, 281, 110]}, "b": {"300 K": [521, 327, 153, 46], "600 K": [624, 426, 235, 80], "900 K": [676, 478, 283, 105]}, "c": {"300 K": [531, 336, 156, 47], "600 K": [625, 427, 235, 83], "900 K": [677, 479, 283, 109]}}, "conductivity_over_relaxation_time_1e18_per_ohm_m_s": {"300 K": [0.037, 0.36, 3.2, 26], "600 K": [0.031, 0.31, 3.0, 25], "900 K": [0.028, 0.28, 2.7, 23]}, "conductivity_over_relaxation_time_by_axis_1e18_per_ohm_m_s": {"a": {"300 K": [0.058, 0.55, 4.2, 35], "600 K": [0.042, 0.42, 3.9, 33], "900 K": [0.037, 0.37, 3.6, 31]}, "b": {"300 K": [0.029, 0.29, 2.8, 24], "600 K": [0.027, 0.27, 2.7, 23], "900 K": [0.025, 0.25, 2.5, 21]}, "c": {"300 K": [0.024, 0.24, 2.5, 20], "600 K": [0.024, 0.24, 2.3, 20], "900 K": [0.022, 0.22, 2.2, 18]}}, "fermi_level_below_the_valence_band_top_eV": {"300 K": [-0.08, -0.01, 0.07, 0.26], "600 K": [-0.23, -0.11, 0.03, 0.25], "900 K": [-0.4, -0.22, -0.03, 0.23]}, "conductivity_mass_in_electron_masses": {"300 K": [0.76, 0.78, 0.88, 1.1], "600 K": [0.91, 0.91, 0.95, 1.1], "900 K": [1.0, 1.0, 1.0, 1.2]}, "seebeck_mass_in_electron_masses": {"300 K": [1.0, 1.1, 1.3, 1.6], "600 K": [1.3, 1.3, 1.4, 1.4], "900 K": [1.4, 1.4, 1.4, 1.3]}, "highest_power_factor_over_relaxation_time_1e10_W_per_m_K2_s": {"300 K": 7.2, "600 K": 20, "900 K": 31}, "doping_at_that_power_factor_per_cm3": {"300 K": 2e+20, "600 K": 4e+20, "900 K": 5e+20}, "seebeck_coefficient_at_that_power_factor_microvolt_per_K": {"300 K": 117, "600 K": 135, "900 K": 160}, "gap_of_these_bands_eV": 2.03}, "ground_state": {"method": "r²SCAN+rVV10", "program": "dft", "energy_above_hull_meV_per_atom": 0, "magnetic_order": "none"}, "notes_on_the_results": {"notes": ["The bands are r²SCAN's, corrected by a fit to HSE06's own levels at 36 k-points. Near the edges the fit misses a point that is left out of it by about 3 meV, on average.", "The bands have a gap of 2.03 eV, against a gap of 1.75 eV in r²SCAN with spin–orbit coupling.", "The sums count the calculated bands' states within 1.2 eV of the band edges, with BoltzTraP2's limit on the Fermi function's argument (fd._FD_XMAX) set to 60. For the second set, our script finds the mean squared velocity at each energy in bins of 0.005 meV, on up to eight randomly shifted k-meshes.", "BoltzTraP2 interpolated the bands from 371 k-points that symmetry leaves distinct, and misses further points near the edges by about 2 meV. The crystal's lattice planes lie up to 12.1 Å apart, so each k-point near a band edge was put on a line of 12 across the zone, at right angles to those planes. As a check, the sums were repeated with lines of half as many, and with a Fourier series that is smoother from one line to the next, each time with other random shifts. That changes the given tables of Seebeck coefficients and conductivities by 1% or less, with a coefficient's size taken as at least 86 μV/K and at most 500."]}, "run_times": {"this_property": ["r²SCAN single point, 2 runs (14 atoms): 11 s (24 k-points) and 20 s (108 k-points) on 4 vCPUs (AMD EPYC).", "r²SCAN single point with band energies (14 atoms, 24 k-points, bands at 42 k-points): 10 s on 16 vCPUs (AMD EPYC).", "r²SCAN single point with band energies (14 atoms, 24 k-points, bands at 13 k-points): 15 s on 4 vCPUs (AMD EPYC).", "r²SCAN+SOC single point with band energies, 6 runs (14 atoms, 24 k-points): from 21 s (bands at 6 k-points) to 91 s (bands at 51 k-points) on 16 vCPUs (Intel Xeon), summing to 6.2 min.", "Gaussian-process model of a hybrid's correction to the bands, 3 runs: 1 to 2 s each on 4 vCPUs, summing to 5 s.", "HSE06+SOC single point with band energies, 3 runs (14 atoms, 12 k-points, light settings): from 1.9 min (bands at 9 k-points) to 2.6 min (bands at 12 k-points) on 32 vCPUs (Intel Xeon), summing to 6.5 min.", "r²SCAN+SOC single point with band energies, 3 runs (14 atoms, 24 k-points): from 2.1 min (bands at 70 k-points) to 2.7 min (bands at 71 k-points) on 16 vCPUs (Intel Xeon), summing to 7.3 min.", "BoltzTraP2, band interpolation and Boltzmann transport, 3 runs (14 atoms, 11 bands): from 14 s to 15 s (both of those: 371 irreducible k-points) on 4 vCPUs (AMD EPYC), summing to 44 s.", "Together these used 7.2 vCPU-hours."]}}